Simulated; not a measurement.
{"formula": "RaGdCuO2(BO3)", "space_group": "P4bm", "property": "magnetic ground state among collinear orders", "method": {"name": "r²SCAN+U (U = 3 eV on Cu)", "program": "dft", "known_error": "It can choose the wrong order, or give one to a crystal that really has none, and on three antiferromagnets of divalent Cu in our tests, r²SCAN with a U made the strongest coupling 1.3 to 1.9 times the measured one."}, "notes": ["The moments are spins alone, and a site's is that within a sphere whose radius is about 0.4 of its atom's shortest bond.", "The values with spin–orbit coupling rest on a further run, with no atom moved and the spins started along c. All the others leave it out.", "Nearly all the compounds of Ra from which the hull is built are copies of like elements' compounds, so a missing competing phase is likelier than usual.", "In our tests on ten oxides and oxychlorides of divalent Cu, the gap in r²SCAN with a U missed measured ones by 0.4 eV on average, and was from 1.0 too narrow to 0.4 too wide."], "caution": "Some of these results are doubtful; see the notes after them.", "values": {"magnetic_order": "antiferromagnetic", "kind_of_order_is_decided_in_this_method": false, "net_moment_μB_per_formula_unit": 0.0, "site_moments_μB": {"Gd": [6.9, -6.9], "Cu": [0.59, -0.59]}, "with_spin_orbit": {"sizes_of_spin_moments_μB": {"Gd": 6.87, "Cu": 0.59}}, "without_it_on_the_same_k_points": {"sizes_of_spin_moments_μB": {"Gd": 6.9, "Cu": 0.59}}, "list_of_orders": [{"order": "the ground state's order (spins opposed in all of the Cu–Cu pairs at 3.90 Å and all of the Gd–Gd pairs at 3.90 Å)", "energy_meV_per_magnetic_atom": -99}, {"order": "spins opposed in all of the Cu–Cu pairs at 3.90 Å and none of the Gd–Gd pairs at 3.90 Å", "energy_meV_per_magnetic_atom": -98}, {"order": "spins opposed in half of the Cu–Cu pairs at 3.90 Å, half of the Gd–Gd pairs at 3.90 Å and 1/4 of the Cu–Gd pairs at 6.61 Å", "energy_meV_per_magnetic_atom": -65}, {"order": "Cu opposed to Gd (spins opposed in none of the Cu–Cu pairs at 3.90 Å, none of the Gd–Gd pairs at 3.90 Å and all of the Cu–Gd pairs at 6.61 Å) (0.3 μB on Cu)", "energy_meV_per_magnetic_atom": -2.0}, {"order": "parallel spins (0.4 μB on Cu)", "energy_meV_per_magnetic_atom": 0}]}, "structure": {"cell": {"a": 5.514, "c": 7.594}, "sites": [["Ra", "2a", 0, 0, 0], ["Gd", "2a", 0, 0, 0.4944], ["Cu", "2b", 0.5, 0, 0.2861], ["B", "2b", 0.5, 0, 0.7473], ["O", "2b", 0.5, 0, 0.9296], ["O", "4c", 0.1554, 0.6554, 0.6596], ["O", "4c", 0.2531, 0.7531, 0.2993]], "relaxed_in": "r²SCAN+U (U = 3 eV on Cu)", "starting_structure": "a guess, made by putting other elements into another crystal's structure, with its cell estimated from like compounds, by learned potentials and a fit to DFT's volumes"}, "ground_state": {"method": "r²SCAN+U", "program": "dft", "energy_above_hull_meV_per_atom": 0}, "notes_on_the_results": {"notes": ["By their coarse meshes of k-points, the list's energies can be several meV off.", "One compound that might be among its lowest competing phases, Ra₂GdCu₃O₇ (structure by analogy, space group Pmmm, with 13 atoms in its primitive cell), went uncalculated, so the energy above the hull may be too low.", "The magnetic order is undecided, since the lowest states are too close to rank with confidence. One of them has a net moment of 7.0 μB per formula unit, and the values are for another. Cu spins are opposed in all of the Cu–Cu pairs at 3.90 Å and in none at 5.51 Å. Gd spins are opposed in all of the Gd–Gd pairs at 3.90 Å and in none at 5.51 Å. The spins form alternating (100) layers, 2.8 Å apart. The pairs of Cu spins that O bridges at over 140° are Cu–O–Cu at 3.90 Å (174°), all opposed.", "This is the lowest state found from 12 collinear starts. The list's distances and energies, per Gd or Cu atom, are from rougher runs with fewer k-points, on the structure relaxed from parallel spins. With the full k-points, and relaxed only where that promised a gain, this state lies 89 meV per Gd or Cu atom below parallel spins. Relaxing this order promised next to no gain, so its structure is the one to which the parallel start relaxed. The list leaves out further states, from −64 up. In the list, the states at −2.0 and 0 are metals.", "The electrons with a U may settle in several states, and this is the lowest that a search found in this cell."]}}